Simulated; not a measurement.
{"formula": "Cs2AsH", "space_group": "Cmcm", "property": "band gap under pressure", "method": {"name": "r²SCAN+rVV10, from cells of slightly less and more volume with the shape and atoms relaxed, at 0 K", "program": "dft", "known_error": "In our tests of r²SCAN on nine mostly stiff crystals without moments, the gap's dE/d ln V was on average 1.0 eV from the measured one and its dE/dP 7 meV per GPa, though a soft crystal's error per GPa can be many times that."}, "caution": "Some of these results are doubtful; see the notes after them.", "values": {"gap_slope_with_pressure_meV_per_GPa": 84.7, "gap_slope_with_log_volume_eV": -0.95, "least_direct_gap_slope_with_log_volume_eV": -1.27, "hydrostatic_bulk_modulus_GPa": 11.2}, "structure": {"cell": {"a": 8.806, "b": 8.258, "c": 8.81}, "sites": [["Cs", "8e", 0.2476, 0, 0], ["As", "4c", 0, 0.2525, 0.25], ["H", "4c", 0, 0.4393, 0.25]], "relaxed_in": "r²SCAN+rVV10", "starting_structure": "a guess, made by putting other elements into another crystal's structure, and relaxing or resizing it with learned potentials"}, "ground_state": {"method": "r²SCAN+rVV10", "program": "dft", "energy_above_hull_meV_per_atom": 0, "band_gap_eV": 1.09, "magnetic_order": "none"}, "notes_on_the_results": {"notes": ["With 2% less and more volume (steps of 0.02 in ln V), and the shape and atoms relaxed, the pressure changes by +0.23 and −0.21 GPa, which is a bulk modulus of 11.2 GPa. Each 1% of volume changes a by 0.29%, b by 0.42% and c by 0.29%.", "The r²SCAN+rVV10 gap changes by +19 meV when squeezed and by −19 meV when stretched, so dE/d ln V is −0.95 eV and dE/dP is 84.7 meV per GPa.", "The least direct gap changes by +26 meV when squeezed and by −25 meV when stretched, so its dE/d ln V is −1.27 eV and its dE/dP is 113.3 meV per GPa.", "A slope of under 1 eV in the volume is within the method's error, so even its sign is unsure.", "The remaining notes are on the crystal's structure and ground state.", "At its size, the gap in r²SCAN+rVV10 is typically 20 to 40% too narrow, by our tests, and can be under half the real one."]}, "run_times": {"this_property": ["r²SCAN+rVV10 relaxation in a fixed cell, 6 runs (8 atoms, 108 k-points): from 8 s (1 step) to 36 s (4 steps) on 16 vCPUs (Intel Xeon), summing to 86 s.", "r²SCAN+rVV10 single point with band energies, 3 runs (8 atoms, 32 k-points, bands at 40 k-points): 15 to 16 s each on 4 vCPUs (Intel Xeon), summing to 46 s.", "Together these used 26 vCPU-minutes."]}}